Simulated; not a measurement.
{"formula": "Y2Co(SO4)2(TeO3)2", "space_group": "P-1", "property": "lattice thermal conductivity", "of": {"temperature_K": 300}, "method": {"name": "the phonons' Boltzmann equation with three-phonon, four-phonon and isotope scattering but none by spins, and wave-like tunnelling between branches, on forces from r²SCAN+U", "program": "The DFT code, and phono3py 4.13, with our own scripts for the force constants, the four-phonon rates and the isotopes' scattering", "known_error": "In our test of r²SCAN near 300 K on 44 crystals that are bonded in three dimensions, it lay typically 13% above single crystals' measured values and 50% above polycrystals', and one in ten was off by a factor of 2. None of those was a metal or a magnet, or held hydrogen. Our first tests had four-phonon rates from the quartic constants alone. With this record's method, on r²SCAN's or r²SCAN+rVV10's forces from the DFT code, 68 crystals' conductivities near 300 K lay a median of 12% above their measured values, and missed them by a factor of 1.3 on average. Most of those have no molecular ion."}, "notes": ["Those differ slightly, which adds to the error of any difference between the runs, and can by itself fail a check.", "The crystal is taken as perfectly ordered, and any mixing of its elements on one kind of site, as in a solid solution, would usually lower the conductivity, and greatly if their masses differ widely.", "The conductivity is a mean over directions, for the perfect lattice as it is at 0 K, whether or not that survives to this temperature.", "The force constants were fitted to the forces in 142 randomly displaced supercells, with Born charges found by perturbation theory with PBEsol+U, on the crystal as relaxed in that, with a U of 3.32 eV on Co.", "The forces are those of the ferromagnetic state that was calculated, at 0 K. Heat that the spins carry is left out, and so is their scattering of phonons. That scattering would lower the lattice's part, above all where the spins are disordered. In our test at 300 K, MnF₂, MnO and MnTe, and NiO and Fe₂O₃ with a U, came out at 0.7 to 1.4 times their measured conductivities, but Cr₂O₃ at 3.4 times.", "The strongest bonds set the cubic forces' share, which says little of a loosely held atom.", "The carriers' medians are weighted by the heat that each mode carries, and that of the free path needn't be the product of the other two. These medians follow whichever modes still carry the heat, so more scattering can raise them.", "Branches are counted from the lowest at each wavevector.", "The phonons' mesh has 315 wavevectors, and a listed mode's share of the heat is that of all its equivalent wavevectors together. The modes nearest Γ also stand for the longer waves that the mesh misses, so their shares, and those of the lowest frequencies, depend on the mesh.", "Tunnelling between branches is in the conductivity, and is left out of the shares of the heat and of the medians.", "The grains' walls are taken to scatter every phonon. The values by axis within one grain have the bulk crystal's tunnelling.", "An element's sites are numbered in the order in which the structure lists them.", "The heat capacity and the diffusivity too are the vibrations' alone.", "Wavevectors q are in the reciprocal axes of the conventional cell.", "The values leave out spin–orbit coupling.", "The remaining notes are on the crystal's structure and ground state.", "In our tests on oxides, the gap in r²SCAN with a U missed measured ones by 0.5 eV on average, and was about as often too wide as too narrow.", "r²SCAN+U can choose the wrong magnetic order, or give one to a crystal that really has none."], "caution": "The crystal's structure or ground state is in some doubt; see the notes after the results.", "values": {"conductivity_W_per_m_K": 2.2, "conductivity_by_axis_W_per_m_K": {"a": 2.7, "b": 1.9, "c": 1.9}, "principal_conductivities_W_per_m_K": [1.9, 2.0, 2.8], "isotopically_pure_conductivity_W_per_m_K": 2.2, "conductivity_in_100_nm_grains_W_per_m_K": 1.8, "conductivity_by_axis_within_one_100_nm_grain_W_per_m_K": {"a": 2.3, "b": 1.6, "c": 1.6}, "frequency_below_which_heat_is_carried_in_100_nm_grains_cm-1": {"50%": 54, "90%": 222}, "percent_of_heat_by_the_lowest_three_branches_in_100_nm_grains": 66, "lattice_thermal_diffusivity_mm2_per_s": 1.0, "isochoric_heat_capacity_MJ_per_m3_K": 2.15, "heat_carriers": {"median_free_path_nm": 17, "median_speed_km_per_s": 2.5, "median_lifetime_ps": 6.7, "percent_of_heat_capacity_that_carries_half_the_heat": 1.0}, "frequency_below_which_heat_is_carried_cm-1": {"50%": 48, "90%": 188}, "percent_of_heat_by_frequency_cm-1": {"0 to 50": 53, "50 to 100": 26, "100 to 150": 7, "150 to 200": 4, "200 to 250": 3, "250 to 300": 2, "over 300": 5}, "percent_of_heat_by_branch": {"1": 25, "2": 30, "3": 17, "4": 3, "5": 2, "6": 2, "7 to 63": 20}, "modes_that_carry_the_most_heat": [{"branch": 3, "at": "q = (1/9, 0, 0)", "equivalent_wavevectors": 2, "frequency_cm-1": 37, "speed_km_per_s": 4.7, "lifetime_ps": 13, "percent_of_heat": 2.4}, {"branch": 3, "at": "q = (0, 1/7, 0)", "equivalent_wavevectors": 2, "frequency_cm-1": 32, "speed_km_per_s": 4.6, "lifetime_ps": 15, "percent_of_heat": 2.4}, {"branch": 3, "at": "q = (0, 0, 1/5)", "equivalent_wavevectors": 2, "frequency_cm-1": 39, "speed_km_per_s": 4.0, "lifetime_ps": 14, "percent_of_heat": 2.0}, {"branch": 2, "at": "q = (1/9, 1/7, 1/5)", "equivalent_wavevectors": 2, "frequency_cm-1": 28, "speed_km_per_s": 2.9, "lifetime_ps": 26, "percent_of_heat": 1.9}, {"branch": 2, "at": "q = (1/9, 0, 0)", "equivalent_wavevectors": 2, "frequency_cm-1": 22, "speed_km_per_s": 3.0, "lifetime_ps": 24, "percent_of_heat": 1.8}, {"branch": 2, "at": "q = (1/9, 0, 1/5)", "equivalent_wavevectors": 2, "frequency_cm-1": 25, "speed_km_per_s": 3.1, "lifetime_ps": 20, "percent_of_heat": 1.8}, {"branch": 2, "at": "q = (0, 0, 1/5)", "equivalent_wavevectors": 2, "frequency_cm-1": 29, "speed_km_per_s": 3.2, "lifetime_ps": 18, "percent_of_heat": 1.8}, {"branch": 2, "at": "q = (0, 1/7, 0)", "equivalent_wavevectors": 2, "frequency_cm-1": 18, "speed_km_per_s": 2.8, "lifetime_ps": 30, "percent_of_heat": 1.8}], "heat_capacity_weighted_anharmonic_linewidth_percent_of_frequency": 2.4, "cubic_forces_at_classical_thermal_displacements_percent_of_harmonic": 14, "four_phonon_percent_of_heat_carrying_phonons_scattering": 8, "tunnelling_percent_of_conductivity": 14}, "structure": {"cell": {"a": 5.264, "b": 7.811, "c": 8.091, "alpha": 64.54, "beta": 72.82, "gamma": 85.86}, "sites": [["Y", "2i", 0.0813, 0.2517, 0.5181], ["Co", "1a", 0, 0, 0], ["Te", "2i", 0.5156, 0.2731, 0.8386], ["S", "2i", 0.2332, 0.7548, 0.7488], ["O", "2i", 0.0929, 0.5943, 0.7552], ["O", "2i", 0.1301, 0.7748, 0.929], ["O", "2i", 0.1796, 0.9254, 0.5859], ["O", "2i", 0.2498, 0.5612, 0.3963], ["O", "2i", 0.2526, 0.9228, 0.169], ["O", "2i", 0.276, 0.1942, 0.7491], ["O", "2i", 0.4789, 0.2711, 0.2865]], "relaxed_in": "r²SCAN+U (U = 2.3 eV on Co)", "starting_structure": "a calculated one from the Materials Cloud three-dimensional crystals database, as copied in the data set Massive Atomic Diversity"}, "ground_state": {"method": "r²SCAN+U", "program": "dft", "energy_above_hull_meV_per_atom": 0, "magnetic_order": "ferromagnetic", "kind_of_order_is_decided_in_this_method": false}, "notes_on_the_results": {"notes": ["The isotopes' scattering is by Tamura's formula, with each atom's density of modes from our own sum over 15,873 wavevectors, in place of phono3py's widths.", "The four-phonon rates are our own sum of the golden rule. Beside the quartic constants, their amplitude has the cubic ones in second order, which cancel much of the quartic term where stiff bonds swing.", "Resonances, which the three-phonon rates already count, are subtracted from the four-phonon ones, and a rate that then falls below zero is set to zero.", "The direction of the lowest principal value lies 31° from b.", "The conductivity would be 8% higher without four-phonon scattering, and 1% lower in the relaxation-time approximation.", "Our own correction for the longest sound waves, which phono3py's mesh samples poorly, gives 13% of the conductivity.", "Tunnelling isn't calculated again for the mean values without four-phonon scattering, with one isotope of each element and in grains, but is held at 0.31 W/(m K).", "By the fitted force constants, the lowest optical mode at Γ is 67 cm⁻¹, with 65% of its kinetic energy on O (33% on O1 and 27% on O7) and 16% on Y; and the lowest mode of the waves that double the cell, at q = (0, 1/2, 0), is 27 cm⁻¹, moving the atoms mostly along a, with 38% of its kinetic energy on O (13% on O1 and 11% on O7), 22% on Te, 21% on Y and 13% on S. Under 40 cm⁻¹ the fit can be off by tens of cm⁻¹, and can hide a weak instability.", "A separate calculation of its harmonic spectrum, by frozen waves, found no imaginary mode at its own wavevectors.", "The remaining notes are on the crystal's structure and ground state.", "The magnetic order is undecided, since the lowest states are too close to rank with confidence."]}, "run_times": {"this_property": ["Drawing of randomly displaced supercells: 3 s on 4 vCPUs (Intel Xeon).", "r²SCAN+U single point, 145 runs (spin-polarised): from 18 s (63 atoms, 3 k-points) to 4.4 min (105 atoms, 4 k-points) on 16 vCPUs, summing to 2.7 h.", "r²SCAN+U single point, with its SCF unconverged (84 atoms, 2×2×2 k-mesh, spin-polarised): 12 min on 16 vCPUs (AMD EPYC).", "r²SCAN+U single point (84 atoms, 2×2×2 k-mesh, spin-polarised): 26 min on 32 vCPUs (AMD EPYC).", "PBEsol+U single point, 3 runs (21 atoms, spin-polarised): from 11 s (45 k-points) to 42 s (168 k-points) on 16 vCPUs (AMD EPYC), summing to 68 s.", "PBEsol+U single point, 2 runs (21 atoms, 24 k-points, spin-polarised, light settings): 10 to 13 s each on 4 vCPUs (AMD EPYC).", "PBEsol+U search for the lowest filling of the orbitals, 2 runs (21 atoms, 12 k-points, spin-polarised, light settings): 14 to 78 s each on 4 vCPUs (AMD EPYC).", "PBEsol+U relaxation (21 atoms, 45 k-points, spin-polarised, 9 steps): 33 s on 16 vCPUs (AMD EPYC).", "PBEsol+U single point with band energies, 3 runs (21 atoms, 168 k-points, spin-polarised): from 21 s (bands at 15 k-points) to 43 s (bands at 153 k-points) on 16 vCPUs (AMD EPYC), summing to 91 s.", "PBEsol+U DFPT permittivity and Born charges with their ground state (21 atoms, 45 k-points, spin-polarised): 2.9 min on 16 vCPUs (AMD EPYC).", "phono3py and our own script, phonon Boltzmann transport with three-phonon scattering and randomly sampled four-phonon processes, after a fit of force constants to given forces (21 atoms, 315 three-phonon q-points): 26 min on 16 vCPUs (AMD EPYC).", "Together these used 69 vCPU-hours."]}}